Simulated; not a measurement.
{"formula": "BaTiF6", "space_group": "R-3m", "property": "point defect", "of": {"defect": "interstitial Ti"}, "method": {"name": "r²SCAN supercell at one k-point, searched from several starting structures in PBEsol, corrected for its size, and set against HSE06's band edges", "program": "VASP 6.6.1, with our DFT code for the band edges and the permittivity, and pydefect 0.10.1 for the correction", "known_error": "This sort of defect wasn't checked systematically, but donors' levels deeper than 0.1 eV were 0.4 eV from measured ones on average, and anion vacancies' 0.6 eV; formation energies were 0.5 eV off for Schottky and Frenkel pairs, nearly all in halides, and a like calculation of neutral oxygen vacancies was 0.8 eV off."}, "notes": ["Charges from +4 to 0 were calculated, in a supercell of 64 atoms whose images lie 9.8 Å apart. There, at one mean-value k-point, away from Γ, VASP relaxed eleven defect structures with PBEsol, and then, with r²SCAN, the best at each charge that the defect held. A relaxation stops, often at its first step in the second functional, once it is predicted to gain under 4 meV more in the first or 8 meV in the second, and that gain is counted. One that runs out of steps may have up to 50 meV left. The size correction (after Kumagai and Oba) uses a static permittivity of 9.7 to 12.2 by axis.", "Each charge's spin was chosen at a k-point that splits degenerate levels, and in PBEsol unless another came close there, so a higher one may be the true one. Only its likeliest places were calculated, so a lower one may have been missed. Only the nearest neighbours are listed, so longer bonds may be left out.", "The remaining notes are on the crystal's structure and ground state.", "The gap of a halide in r²SCAN is typically 25 to 35% too narrow, by our tests."], "caution": "Some of these results are doubtful; see the notes after them.", "values": {"stable_charges": null, "transition_levels": null, "formation_energy_with_fermi_level_at_valence_band_top_eV": null, "formation_energy_with_fermi_level_in_mid_gap_eV": null}, "structure": {"cell": {"a": 7.408, "c": 7.224}, "sites": [["Ba", "3a", 0, 0, 0], ["Ti", "3b", 0, 0, 0.5], ["F", "18h", 0.1163, 0.8837, 0.6562]], "relaxed_in": "r²SCAN", "starting_structure": "a calculated one from the Materials Project"}, "ground_state": {"method": "r²SCAN", "program": "our DFT code", "energy_above_hull_meV_per_atom": 0, "magnetic_order": "none"}, "notes_on_the_results": {"notes": ["The band edges are HSE06's, by our DFT code, 6.7 eV apart. Aligned by the mean electrostatic potential, HSE06's valence-band top lies 1.05 eV below r²SCAN's, and its conduction-band bottom 0.65 eV above r²SCAN's, whose gap is 5.01 eV with the supercell's settings. Unless it is said below, a deep level stays put while those edges move, so its depth changes by that edge's shift.", "The defect's levels aren't settled, since at a charge of 0 a run didn't finish or didn't settle, and at a charge of +4 the whole cell rearranged. Started from the same rearrangement, the perfect supercell gains nothing that matters in PBEsol, so the rearrangement is the defect's own, and reaches too far for this cell.", "The study goes on without counting those runs of the defect, so none of the numbers below is settled. That leaves no calculated state at a charge of +4, though one there may be stable. It may lie far lower, so any formation energy below may be far too high, and any charge beyond those that were calculated is a guess. As the Fermi level rises through the gap, the defect's charge goes from +3 to +2, then +1, then 0. (+3/+2) lies 3.70 eV above the valence-band top and 3.01 eV below the conduction-band bottom. (+2/+1) lies 4.80 eV above the valence-band top and 1.91 eV below the conduction-band bottom. (+1/0) lies 6.42 eV above the valence-band top and 0.29 eV below the conduction-band bottom.", "At a charge of +3, with one unpaired electron and 89% of the atoms' spin on one Ti, it has 6 F at 1.94 to 2.01 Å. At a charge of +2, it has 6 F at 1.95 to 1.98 Å. At a charge of +1, with one unpaired electron and 76% of the atoms' spin on one Ti, it has 6 F at 2.04 to 2.08 Å. At a charge of 0, it has 6 F at 2.01 to 2.05 Å.", "Formation energy, not settled: −1.92 eV with the Fermi level in mid-gap (−11.98 eV at the valence-band top and 2.93 eV at the conduction-band bottom), under the conditions of growth that favour the defect most, with a chemical potential, counted from the element at 0 K, of −1.55 eV for Ti, in equilibrium with solid TiF₃ from the Materials Project and solid BaTiF₅ from our own calculations. Under the conditions that favour it least, it costs 13.32 eV more. Where the energy is below zero, the defect would form until it had moved the Fermi level.", "At a charge of +2 the defect can capture a hole from the valence-band top, which frees 3.70 eV. Its luminescence isn't settled, since its levels aren't, so these numbers are only for information. The atoms then move, by 4.4 amu^½ Å in mass-weighted distance, and give 1.45 eV to phonons, so the emission peaks at 2.25 eV. Of that relaxation, 0.55 eV is the correction for the cell's size, mostly for the ions' polarisation beyond it. The motion and its forces are only those within the cell. By the forces that set off that motion, the phonons' mean energy is 54 meV, and so the Huang–Rhys factor is 27. That makes the band 0.66 eV wide at half its height in the cold, and 0.74 eV at 300 K. The two states' parabolas cross 0.88 eV up, which is the classical barrier to capture without light. Any error in HSE06's gap passes into these energies.", "At a charge of +4 and 0 at least one starting structure didn't settle, or rearranged the whole cell, and is left out. Where Ti has a partly filled d or f shell, its levels are less sure, since r²SCAN misplaces such a shell. No run was made at a negative charge, since the search stops where PBEsol shows no level of the defect's own for more electrons, so such a state isn't ruled out. (+1/0) lies inside r²SCAN's own conduction band, and is in the gap only if it really stays put while that edge moves to HSE06's.", "These further numbers aren't settled. A state at a charge of +4 isn't counted, since the whole cell rearranged. If it is counted, then by r²SCAN's own states, at +4, +3, +2, +1 and 0, (+4/+3) lies 3.31 eV below the conduction-band bottom. The formation energy in mid-gap is then −1.97 eV, under the conditions of growth that favour the defect most."]}, "run_times": {"this_property": ["Our DFT code, r²SCAN single point (8 atoms, 100 k-points): 6 s on 4 vCPUs (AMD EPYC).", "Our DFT code, HSE06 single point with band energies (8 atoms, 54 k-points, bands at 1 k-point): 15 s on 16 vCPUs (AMD EPYC).", "Our DFT code, r²SCAN single point with band energies (8 atoms, 160 k-points, bands at 4 k-points): 6 s on 4 vCPUs (AMD EPYC).", "Our DFT code, r²SCAN DFPT Γ-point phonons, permittivity and Born charges with their ground state (8 atoms, 100 k-points, further k-points of its own for the field's response): 16 s on 16 vCPUs (AMD EPYC).", "pydefect, finite-size charge corrections, 16 runs: 2 to 3 s each on 4 vCPUs (AMD EPYC), summing to 36 s.", "Its runs, timed or not, include those on the perfect crystal, and any on an element, but not those behind its hull of competing phases."]}}